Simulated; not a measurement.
{"formula": "Sc3BiSb2", "space_group": "C2/c", "property": "electric field gradients and quadrupole couplings", "method": {"name": "r²SCAN+rVV10", "program": "dft", "known_error": "In our tests on 74 crystals, 83 quadrupole couplings of various elements lay typically 10% from the measured ones, and within 25% four times in five, though small ones can be far off."}, "notes": ["Spin–orbit coupling is left out, which can move the gradients at and beside Bi and Sb. In our tests it moved some heavy elements' by next to nothing, and Bi's in Bi₂Se₃ by over half."], "caution": "Some of these results are doubtful; see the notes after them.", "values": {"sites": null}, "structure": {"cell": {"a": 7.229, "b": 12.51, "c": 7.23, "beta": 109.45}, "sites": [["Sc", "4c", 0.25, 0.25, 0], ["Sc", "8f", 0.2431, 0.0854, 0.4982], ["Bi", "4e", 0, 0.5816, 0.25], ["Sb", "4e", 0, 0.2519, 0.25], ["Sb", "4e", 0, 0.9164, 0.25]], "relaxed_in": "r²SCAN+rVV10", "starting_structure": "a calculated one from the Alexandria database"}, "ground_state": {"method": "r²SCAN+rVV10", "program": "dft", "energy_above_hull_meV_per_atom": 5, "magnetic_order": "none"}, "notes_on_the_results": {"notes": ["The gradients are for atoms at rest. Vzz is the tensor's principal value of largest size, in 10²¹ V/m², and η its asymmetry. C_Q is the size of eQVzz/h, for ²⁰⁹Bi, which has spin 9/2 and Q = −422 mb (arXiv:2503.19488). A site's number counts its element's sites in the structure's order. None is given as a value, since a gradient at Bi didn't settle.", "The gradient at Bi didn't settle, since its Vzz of about +0.89 changes by 0.47 on a coarser mesh of k-points.", "Vzz at other sites: Sc1 +0.17, Sc2 −0.08, Sb1 +0.76, Sb2 −1.04.", "At another element's site that isn't called unsure, a coarser mesh of k-points may change the gradient by up to a quarter, or by 0.04 × 10²¹ V/m² where it is small."]}, "run_times": {"this_property": ["r²SCAN+rVV10 single point with electric field gradients, 2 runs (12 atoms, 800 eV cutoff): 43 s (288 k-points) and 73 s (600 k-points) on 16 vCPUs (Intel Xeon)."]}}